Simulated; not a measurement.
{"what": "Modifying a surface, as before an etch: added I, on bare InP(110)", "coverage": "8 I atoms in the cell, which is 5.4 per nm², or 4/3 for each (1×1) cell of the unreconstructed face", "series": "The coverage changes, through 2, 4, 6, 8, 12, 16 and 18 in the cell.", "method": "Plane-wave PAW DFT in our DFT code, with a smooth cutoff centred on 570 eV, a Γ-centred 3×3 mesh, a dipole correction, and Gaussian smearing of 0.02 eV, extrapolated to zero. Slabs and gases were relaxed in r²SCAN+rVV10. RPBE, rev-vdW-DF2 and HSE06 are single points on the r²SCAN+rVV10 structures and lattice, and of those only rev-vdW-DF2 has dispersion. The cell keeps the untreated lattice, so a modified layer can be strained. Energies have no zero-point, thermal or spin–orbit terms, and none is a barrier. Each slab's energy had a search for lower electronic states, spin-polarised ones included (a lighter one in HSE06). Each gas is the lowest of a few shapes, in each functional's own lowest spin, which needn't be the measured ground state.", "starting_surface": "In₃₀P₃₀, over 147.0 Å². The slab was cut from the bulk crystal, with 5 atomic layers and a bare, relaxed back. The lowest 2 are held.", "search": "Basin hopping with short anneals, on the learned potentials PET-MAD-XS and PET-MAD-S (1.6), which have no spin, tried 6,729 structures, with the added atoms on the surface, in its bonds and beneath it. From the lowest, 200 more were tried on another learned potential. The lowest structures at a lower coverage (repeated at other sites), at a neighbouring coverage (after a further search) and with other added elements were also tried here, first on a learned potential. The structure shown was missed by this coverage's own search, and made from the lowest with another element in the added one's place. The surface's own atoms could move, but none was added or lost. A structure didn't count if a molecule had come off, if two like added atoms had bonded, if one lay among the held atoms, or if it stood over 6 Å above the starting top. DFT calculated 24 of them and relaxed 8, with PET-MAD-S choosing the optimiser's steps. The lowest in this cell needn't be the real surface's form, nor one that it can reach.", "known_errors": "This kind's check against measurements passed for structures, and missed for energies and levels. In r²SCAN+rVV10, 25 bond lengths of adatoms on metals, Si and Ge were off by a mean 1.3% (0.03 Å), and the commonest site was right in all 30 layers, though for I on Ni(100) the lowest structure was a rebuilt one, and not the measured overlayer. It overbound H, O, Cl and I on metals by a mean 12% of the bond to the free atom (0.41 eV in 14 cases, against a mark of 8%), and by 28% in the four with a halogen. On those 14, rev-vdW-DF2 erred by 12% and RPBE by 5%. They take the lowest calculated coverage, which can be below the measured one. In r²SCAN+rVV10, eight changes of a work function, ionisation energy or electron affinity were off by a mean 38% (0.51 eV, against a mark of 25%), and 11 of 12 measured signs were right. The largest error was 87% (2.6 eV), for O on diamond, where the search found a rebuilt layer that the real surface needn't have. No binding energy was checked on a semiconductor. Against nine measured enthalpies of reactions among main-group gases, the bare electronic energies were off by a mean 2% (0.16 eV) in r²SCAN+rVV10, 8% in RPBE, 5% in rev-vdW-DF2 and 2% in HSE06. Against four of tungsten's fluorides, which also lack spin–orbit coupling, r²SCAN+rVV10 overbound by a mean 7% (0.9 eV). Removal energies haven't been checked against measurements, and aren't etch rates. They can jump by several eV between coverages, with how well the hole heals. Of about 1,600 whose remaining atoms another calculation also reached, a fifth were over 10% lower with the rest in its lowest known form. RPBE's removal energies can be far below the others'. In one test each on Si, TiN and HfO₂, relaxing the slabs in RPBE at its own volume raised them by 1, 5 and 19% (up to 0.65 eV), which closed under a fifth of that difference. A second search, twice as hard and from another seed, ended over 0.05 eV a cell above or below the first in 3 of 78 plain overlayers, and in 33 of 76 rebuilt layers. Those 33 differed by a median 3% of the mean reaction energy (0.04 eV), and four by over 10%. On the same structures and one k-point, VASP differed from our DFT code by a mean 0.7% in both 173 reaction energies (0.01 eV) and 100 removal energies (0.03 eV). Lower structures can still have been missed. A rebuilt layer's shift of levels depends on the structure that its search ended in, which all the methods share. In 76 such layers a second search moved it by a mean 22% (0.24 eV) in r²SCAN+rVV10, and by up to 2 eV, with a change of sign. It moved 78 plain overlayers' shifts by a mean 4%, and seven of those by 0.05 to 0.5 eV.", "lowest_structure_in_r²SCAN+rVV10": "Back bonds broken in the cell: 10. Added atoms that lie beneath a neighbour: 0. Atoms other than H, N, O, S and halogens that lie over 1.2 Å from the starting places that they best match: 3 In (up to 4.0 Å; 1 lifted by over 1.5 Å, and at most 2.3) and 3 P (up to 6.2 Å). New bonds among the surface's own atoms: 3 In–P, 5 P–P and 1 In–In.", "reaction_energies_eV (negative is downhill)": [{"reaction": "1/2 I₂(g) → I(surface)", "mean_from_the_starting_surface": {"r²SCAN+rVV10": -1.45, "RPBE": -0.87, "rev-vdW-DF2": -1.3, "HSE06": -1.16}, "methods_on_its_sign": "they agree", "mean_from_6_to_8_in_the_cell": {"r²SCAN+rVV10": -1.32, "RPBE": -0.76, "rev-vdW-DF2": -1.18, "HSE06": -1.09}}, {"reaction": "I(g) → I(surface)", "mean_from_the_starting_surface": {"r²SCAN+rVV10": -2.5, "RPBE": -1.86, "rev-vdW-DF2": -2.42, "HSE06": -2.2}, "methods_on_its_sign": "they agree"}, {"reaction": "HI(g) → I(surface) + 1/2 H₂(g)", "mean_from_the_starting_surface": {"r²SCAN+rVV10": -1.4, "RPBE": -0.83, "rev-vdW-DF2": -1.29, "HSE06": -1.09}, "methods_on_its_sign": "they agree"}], "taking_off_an_atom": {"about": "The energy to take one atom of the surface into the gas, alone or with ligands from within 5 Å. PET-MAD-S ranked up to 12 unlike atoms that have enough within that reach, mostly with only their own and the nearest others, and DFT relaxed what the easiest of those left behind. That had no further search, so each value is an upper bound on its reaction's energy in this cell. A lone atom was taken from a modified site. Bonds and moves are net changes, since a like atom can drop into the hole. Only these products were tried.", "from_this_surface": [{"leaves_as": "InI(g)", "its_unpaired_electrons_in_r²SCAN+rVV10": 0, "energy_eV": {"r²SCAN+rVV10": 1.98, "RPBE": 0.65, "rev-vdW-DF2": 1.45, "HSE06": 1.44}, "methods_on_the_sign": "they agree", "bonds_cut": {"In–In": 1, "In–P": 1, "In–I": 1}, "its_ligands": "It had 1 of its 1 ligand already.", "atoms_tried": 8, "largest_move_of_the_rest_Å": 0.54}, {"leaves_as": "InI₃(g)", "its_unpaired_electrons_in_r²SCAN+rVV10": 0, "energy_eV": {"r²SCAN+rVV10": 3.55, "RPBE": 1.48, "rev-vdW-DF2": 2.96, "HSE06": 2.61}, "methods_on_the_sign": "they agree", "bonds_cut": {"In–P": 3, "In–I": 2}, "its_ligands": "It had 1 of its 3 ligands, and took 2 from other atoms.", "atoms_tried": 6, "largest_move_of_the_rest_Å": 0.66, "with_the_rest_in_its_lowest_known_form": {"about": "Another calculation reached a lower structure of the remaining atoms, by taking InI₃ off the surface with added I (8 in the cell), in another structure of that surface. Getting there from this one may take several hops, which weren't calculated.", "energy_eV": {"r²SCAN+rVV10": 3.24, "RPBE": 1.28, "rev-vdW-DF2": 2.82, "HSE06": 2.36}}}, {"leaves_as": "PI₃(g)", "its_unpaired_electrons_in_r²SCAN+rVV10": 0, "energy_eV": {"r²SCAN+rVV10": 5.14, "RPBE": 2.65, "rev-vdW-DF2": 3.8, "HSE06": 4.33}, "methods_on_the_sign": "they agree", "bonds_cut": {"In–P": 4, "In–I": 3}, "net_bonds_gained_by_the_rest": {"In–In": 2}, "its_ligands": "It had none of its 3 ligands, and took 3 from other atoms.", "atoms_tried": 1, "largest_move_of_the_rest_Å": 2.05, "with_the_rest_in_its_lowest_known_form": {"about": "Another calculation reached a lower structure of the remaining atoms, by taking PI₃ off the surface with added I (8 in the cell), in another structure of that surface. Getting there from this one may take several hops, which weren't calculated.", "energy_eV": {"r²SCAN+rVV10": 4.17, "RPBE": 1.68, "rev-vdW-DF2": 3.35, "HSE06": 3.21}}}], "from_the_starting_surface": [{"leaves_as": "In(g)", "its_unpaired_electrons_in_r²SCAN+rVV10": 1, "energy_eV": {"r²SCAN+rVV10": 5.54, "RPBE": 4.17, "rev-vdW-DF2": 4.62, "HSE06": 5.3}, "methods_on_the_sign": "they agree", "bonds_cut": {"In–P": 3}, "net_bonds_gained_by_the_rest": {"P–P": 2, "In–P": -2}, "atoms_tried": 2, "largest_move_of_the_rest_Å": 1.55, "with_the_rest_in_its_lowest_known_form": {"about": "Another calculation reached a lower structure of the remaining atoms, by taking InO off the surface with added O (1 in the cell). Getting there from this one may take several hops, which weren't calculated.", "energy_eV": {"r²SCAN+rVV10": 5.02, "RPBE": 3.9, "rev-vdW-DF2": 4.41, "HSE06": 4.75}}}]}, "the_modified_layer": {"about": "All in r²SCAN+rVV10, as means over each group. For the surface's own atoms, two numbers are the values before and after the modification. Bonds are judged by distance. A back bond joins two of the starting surface's atoms, other than H and terminal groups, and counts as broken once it's 25% longer or another atom has gone into it. ICOHP (more negative for a stronger covalent bond, and not a bond energy) and the bond order ICOBI come from our DFT code's own, still provisional projection, and compare only between bonds of the same elements. Bader's charges are left out where their basins are in doubt. Löwdin's depend on the projection, and show only trends.", "added_atoms": [{"atoms": "5 I, bonded to 1 In", "height_over_those_Å": 2.2, "Bader_charge_e": -0.43, "Löwdin_charge_e": -0.12, "I–In": {"length_Å": 2.692, "range_Å": [2.67, 2.75], "ICOHP_eV": -5.07, "ICOBI": 0.95}}, {"atoms": "3 I, bonded to 2 In", "height_over_those_Å": 1.41, "Bader_charge_e": -0.39, "Löwdin_charge_e": 0.05, "I–In": {"length_Å": 2.869, "ICOHP_eV": -3.54, "ICOBI": 0.65}}], "lowest_and_highest_added_atom_over_the_starting_top_Å": [-0.19, 3.92], "mean_distance_to_the_nearest_like_added_atom_Å": {"I": 4.07}, "the_surface's_atoms": [{"atoms": "7 In, bonded to 1 I of the added atoms", "rise_Å": 0.31, "Bader_charge_e": [0.9, 0.98], "change_of_Löwdin_charge_e": -0.08, "back_bonds_an_atom": {"before": 3.4, "kept": 2.6, "broken": 0.9, "new": {"P": 0.3, "In": 0.1}}, "kept_back_bonds": {"to": "P", "length_Å": [2.538, 2.565], "ICOHP_eV": [-4.62, -4.3], "ICOBI": [0.831, 0.756]}}, {"atoms": "1 In, bonded to 2 I of the added atoms", "rise_Å": 0.65, "Bader_charge_e": [0.87, 1.02], "change_of_Löwdin_charge_e": -0.14, "back_bonds_an_atom": {"before": 3.0, "kept": 2.0, "broken": 1.0}, "kept_back_bonds": {"to": "P", "length_Å": [2.514, 2.568], "ICOHP_eV": [-4.81, -4.24], "ICOBI": [0.883, 0.76]}}, {"atoms": "1 lifted In, bonded to 2 I of the added atoms", "rise_Å": 2.33, "Bader_charge_e": [0.87, 0.78], "change_of_Löwdin_charge_e": -0.22, "back_bonds_an_atom": {"before": 3.0, "kept": 0.0, "broken": 3.0, "new": {"In": 1.0, "P": 1.0}}}], "broken_back_bonds_in_the_cell": 10}, "levels_eV": {"about": "The edges are the highest filled and lowest empty levels on the mesh, from the vacuum over the top face. The whole slab's are often states of its untreated back, so the upper half's take only levels with a third or more of their weight above about the starting slab's middle, and can jump by 1 eV or more as a level crosses that share. They are a thin slab's, which may be surface states, and aren't the bulk's ionisation energy or electron affinity.", "edges": {"r²SCAN+rVV10": {"before": {"whole_slab": [-5.41, -4.01], "upper_half": [-5.41, -4.01]}, "after": {"whole_slab": [-5.99, -4.96], "upper_half": [-5.99, -4.96]}}, "HSE06": {"before": {"whole_slab": [-5.6, -3.83], "upper_half": [-5.6, -3.83]}, "after": {"whole_slab": [-6.26, -4.86], "upper_half": [-6.26, -4.86]}}}, "rise_of_the_vacuum_level_over_the_held_atoms'_potential": {"r²SCAN+rVV10": 1.07, "RPBE": 1.05, "rev-vdW-DF2": 1.0, "HSE06": 1.16}}, "other_structures": {"others_that_r²SCAN+rVV10_relaxed_to_within_0.01_to_0.2_eV_a_cell": 0, "some_with_other_sites_or_bonds (which needn't be the next lowest)": [{"r²SCAN+rVV10_energy_above_this_one_eV_a_cell": 0.45, "added_atoms": "4 I bonded to 1 In; 4 I bonded to 2 In. Broken bonds of the surface's own: 8. New ones: 6."}, {"r²SCAN+rVV10_energy_above_this_one_eV_a_cell": 0.49, "added_atoms": "4 I bonded to 1 In; 3 I bonded to 2 In; 1 I bonded to 1 In and 1 P. Broken bonds of the surface's own: 5. New ones: 4."}, {"r²SCAN+rVV10_energy_above_this_one_eV_a_cell": 0.56, "added_atoms": "5 I bonded to 1 In; 2 I bonded to 2 In; 1 I bonded to 2 In, with at least one of those over 0.6 Å above it. Broken bonds of the surface's own: 8. New ones: 5."}]}, "structure": {"about": "Relaxed in r²SCAN+rVV10, in Cartesian Å, and without its 36 deepest atoms.", "cell": [[12.486, 0.0, 0.0], [0.0, 11.772, 0.0], [0.0, 0.0, 28.0]], "added": ["I 7.83 2.38 14.70", "I 4.67 5.05 13.37", "I 4.14 10.52 13.02", "I 12.46 10.46 12.91", "I 8.29 10.29 12.85", "I 2.02 7.53 10.88", "I 10.34 7.40 10.84", "I 6.17 7.25 10.59"], "others": ["In 6.97 3.58 12.45", "P 10.81 3.39 11.66", "P 1.66 3.36 11.65", "In 8.81 4.92 10.86", "In 4.20 0.22 10.78", "In 3.42 5.05 10.78", "In 8.26 0.19 10.76", "P 12.47 4.45 10.74", "P 6.24 1.73 10.71", "In 12.46 0.10 10.64", "P 10.41 1.60 10.42", "P 2.04 1.58 10.39", "P 4.17 10.45 8.62", "P 8.31 10.44 8.60", "P 12.47 10.31 8.58", "P 0.01 4.18 8.50", "In 6.29 2.92 8.48", "P 4.16 4.35 8.44", "In 6.24 8.97 8.44", "In 10.33 8.92 8.43", "In 2.14 8.96 8.41", "P 8.38 4.36 8.40", "In 10.36 2.80 8.20", "In 2.14 2.81 8.19"]}, "run_times": ["r²SCAN+rVV10 relaxation of the starting surface in our DFT code, with other functionals' single points (60 atoms): 1,436 s on 16 vCPUs (AMD EPYC 9755).", "r²SCAN+rVV10 relaxations of a gas in our DFT code, with other functionals' single points, 8 runs (1 to 4 atoms): 29 to 745 s each on 8 vCPUs (AMD EPYC, AMD EPYC 9755).", "relaxations with the treatment undone, on the learned potential PET-MAD-S (1.6): 26 s on 16 vCPUs (Intel Xeon Platinum 8488C).", "r²SCAN+rVV10 relaxations of the surfaces that products leave behind, in our DFT code, with other functionals' single points (59 atoms): 3,367 s on 16 vCPUs (AMD EPYC).", "HSE06 single points in our DFT code, from r²SCAN+rVV10's states (59 atoms): 3,872 s on 32 vCPUs (AMD EPYC 9755).", "basin hopping on the learned potentials PET-MAD-XS and PET-MAD-S (1.6), 4 runs (68 atoms): 935 to 1,445 s each on 16 vCPUs (AMD EPYC, Intel Xeon).", "random changes to structures, with no calculation: 6 s on 4 vCPUs (Intel Xeon).", "relaxations with a learned potential, and not DFT, 5 runs (68 atoms): 1 to 17 s each on one shared H100.", "r²SCAN+rVV10 relaxations of a coverage's candidates in our DFT code, with other functionals' single points, 5 runs (68 atoms): 786 to 7,411 s each on 16 vCPUs (AMD EPYC, AMD EPYC 9755, Intel Xeon, Intel Xeon 6975P-C).", "r²SCAN+rVV10 relaxations of the surfaces that products leave behind, in our DFT code, with other functionals' single points (64 atoms): 5,155 s on 32 vCPUs (AMD EPYC 9755).", "HSE06 single points in our DFT code, from r²SCAN+rVV10's states (68 atoms): 168 s on one H100."]}